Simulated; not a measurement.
{"formula": "Sr4IrCl3", "space_group": "P2/c", "property": "Mössbauer parameters", "of": {"nucleus": "193Ir"}, "method": {"name": "r²SCAN+rVV10", "program": "our DFT code", "known_error": "In our tests its isomer shifts missed 7 measured ones by 0.12 mm/s on average, of a range of 2.5, but none was in an alloy."}, "notes": ["The parameters are for atoms at rest. They are calculated with harder PAW data than usual. Velocities are for the γ ray of 73 keV. The splitting has the sign of eQVzz, for the ground level's tabulated quadrupole moment Q of +751 mb (Stone, IAEA, INDC(NDS)-0833, 2021).", "The isomer shift is against Ir metal, from the density at the nucleus by a straight line that is fitted to the measured shifts of 7 sites. So few sites make the known error itself unsure, and five of them are complex ions, which we calculated in salts of our own choice. We have compared this nucleus's splitting with measurement in only one oxide, where they agreed.", "Spin–orbit coupling is left out, which can move the gradients at and beside Ir. In our tests it moved some heavy elements' by next to nothing, and Bi's in Bi₂Se₃ by over half.", "In our repeats, our DFT code's and VASP's largest splittings of this nucleus differed by over a quarter in 8 of 34 crystals."], "caution": "The crystal's structure or ground state is in some doubt; see the notes after the results.", "values": {"sites": {"Ir": {"isomer_shift_mm_per_s": 2.36}}}, "structure": {"cell": {"a": 7.47, "b": 9.131, "c": 7.443, "beta": 108.26}, "sites": [["Sr", "4g", 0.231, 0.1003, 0.4927], ["Sr", "4g", 0.2292, 0.349, 0.9666], ["Ir", "2e", 0, 0.877, 0.25], ["Cl", "2e", 0, 0.3973, 0.25], ["Cl", "2f", 0.5, 0.1648, 0.25], ["Cl", "2f", 0.5, 0.5669, 0.25]], "relaxed_in": "r²SCAN+rVV10", "starting_structure": "a guess, made by putting other elements into a known structure and scaling its cell"}, "ground_state": {"method": "r²SCAN+rVV10", "program": "our DFT code", "energy_above_hull_meV_per_atom": 98, "magnetic_order": "none"}, "notes_on_the_results": {"notes": ["By Löwdin's projections, Ir's d orbitals hold 8.34 electrons, and dxy + dx²−y² − (dxz + dyz)/2 − dz² is −0.01, with z along the axis of Vzz. These counts move charge from anions to cations, so they compare only between sites with like neighbours, and to about 0.03 electron. A positive imbalance makes Vzz more positive, but uneven p orbitals, which aren't counted, often outweigh it.", "The remaining notes are on the crystal's structure and ground state.", "The crystal's relaxation moved far from the starting structure.", "The ground state's bands, in r²SCAN+rVV10, touch or overlap only slightly, and that functional can close a real gap."]}, "run_times": {"this_property": ["Our DFT code, r²SCAN+rVV10 single point with electric field gradients, 2 runs (16 atoms, 800 eV cutoff): 1.9 min (192 k-points) and 3.9 min (384 k-points) on 16 vCPUs (Intel Xeon).", "Our DFT code, r²SCAN+rVV10 single point (16 atoms, 192 k-points): 40 s on 16 vCPUs (Intel Xeon).", "Together these used 1.7 vCPU-hours."]}}